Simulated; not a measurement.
{"formula": "Cs2In2(Te4O10)(TeO3)2", "space_group": "P-1", "property": "the band gap in LAK, TASK, mTASK or HLE17, semilocal stand-ins for a hybrid", "method": {"name": "a meta-GGA made for gaps, starting from the crystal as relaxed in r²SCAN", "program": "VASP 6.6.1", "settings": {"functional": "TASK"}, "run_in": "TASK", "in_general": "Each meta-GGA is self-consistent on the ground state's structure and magnetic order, without spin–orbit coupling. Against measured gaps, our mean signed errors for s–p semiconductors and for insulators over 4.5 eV were: TASK +0.1 and −0.5 eV, mTASK +0.4 and +0.5, LAK −0.2 and −2.4, HLE17 −0.3 and −1.7, and r²SCAN −0.6 and −2.5. All were low for oxides with empty d shells, and TASK averaged −0.7 in oxides and fluorides. VASP gives the levels, and our own scripts find the band edges. Any check in GPAW calls Libxc through a wrapper of our own for LAK and HLE17, and makes some of its PAW files afresh."}, "values": {"band_gap_in_TASK_in_eV": 4.2, "excess_of_the_least_direct_gap_over_the_band_gap_in_TASK_in_eV": 0.05}, "structure": {"cell": {"a": 5.831, "b": 7.849, "c": 11.349, "alpha": 79.27, "beta": 89.44, "gamma": 70.03}, "sites": [["Cs", "2i", 0.1743, 0.6128, 0.3385], ["In", "1a", 0, 0, 0], ["In", "1f", 0.5, 0, 0.5], ["Te", "2i", 0.0721, 0.8276, 0.6524], ["Te", "2i", 0.2191, 0.5136, 0.9206], ["Te", "2i", 0.4856, 0.0227, 0.1655], ["O", "2i", 0.1108, 0.4708, 0.1016], ["O", "2i", 0.1683, 0.222, 0.4278], ["O", "2i", 0.1724, 0.7611, 0.9194], ["O", "2i", 0.2278, 0.5778, 0.7341], ["O", "2i", 0.2413, 0.127, 0.9025], ["O", "2i", 0.2761, 0.8928, 0.1477], ["O", "2i", 0.2884, 0.8168, 0.5296], ["O", "2i", 0.4076, 0.0775, 0.6733]], "relaxed_in": "r²SCAN", "starting_structure": "a measured one from the Crystallography Open Database"}, "notes_on_the_results": {"notes": ["Band gap in TASK, by VASP, on the structure that r²SCAN gave: 4.20 eV, indirect, from a point near k = (0.21, 0.54, 0.48) to the zone-boundary point k = (0.5, 0.5, 0.5). The least direct gap is 4.25 eV, at the zone-boundary point k = (0.5, 0.5, 0.5). Here k is in the reciprocal axes of the conventional cell.", "Band gap in r²SCAN itself, by our DFT code in the ground state: 3.55 eV, indirect, from a point near k = (0.22, 0.54, 0.47) to a point near k = (0.5, 0.3, 0.33)."]}, "run_times": {"this_calculation": ["VASP, TASK ground state and band-edge search (26 atoms, 24 k-points): 31 min on 16 vCPUs (Intel Xeon)."]}}